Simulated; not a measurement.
{"material": "amorphous SiO₂/largely crystalline HfO₂ with an oxide layer of 75% Sm and 25% Zr", "family": "dipole layers between amorphous silica and largely crystalline hafnia", "design": {"dopant": "Zr", "codopant": "Sm", "share": 75}, "added_cations_1e14_per_cm2": {"Sm": 5.44, "Zr": 1.81}, "method": "Learned potentials made this structure. NEP89 quenched the two films, and PET-MAD relaxed them, and then, with every mass set to 25 u, melted the middle of the stack at 5000 K, held it at 3200 K for 4.5 ps, cooled it to 1400 K in 9 ps and then to 100 K, and relaxed it. r²SCAN in our DFT code at 500 eV (PAW, Γ point, dipole correction) then relaxed it for up to 12 steps, towards 0.12 eV/Å. Atoms tagged 0 stayed where the potentials put them, and those tagged 2 moved as one body. The undoped stacks' and crystalline oxides' values were calculated beforehand in our DFT code, with the same PAW files. A threshold shift is the vacuum step of a blank, which is the same stack with a layer of HfO₂, less this stack's. The learned potential is poor for open 4f shells, so it melted Y in place of Sm, and only the DFT relaxation tells the two apart. There Sm is trivalent, with its 4f electrons held in the core, so their levels are left out of the gap.", "check_against_measurements": "This method missed its check: for six elements, differences between mean shifts were 0.32 V off, where 0.25 was allowed and predicting no change gives 0.44. That supports a large change's direction, and not its size. The other quantities are unchecked. No measured shift was compared for Sm. No measured shift was compared for Zr.", "limits": "There is no silicon channel, gate metal or fixed charge, and the layer was put at the interface by hand. The potentials have no explicit long-range electrostatics. PET-MAD's energies favour large dipoles more than r²SCAN's do, so it probably exaggerates differences between layers. The slab's free faces can set its gap. The melt's height is fixed by an assumed volume for each oxide, which the added thickness mostly repeats.", "note": "This is one small glass. Its step scatters from glass to glass by 0.6 to 1.2 V, depending on the layer, so only the mean of many is a prediction. A state's shares are as our DFT code divides it among the atoms, and another division would give other shares.", "caution": "Some of these results are doubtful; see the notes after them.", "zero_of_the_shifts": "The blank only adds HfO₂ to HfO₂, which should shift nothing, yet its vacuum step lies 0.26 ± 0.05 V from that of the stack with no layer, for an unknown cause. So the zero of these shifts is unsure by about that much, and those from the blank were mostly more negative than the measured ones.", "threshold_shift_of_all_cells_V": {"mean": -0.406, "standard_error": 0.067, "cells": 128, "mean_from_the_stack_with_no_layer": -0.142}, "r2SCAN": {"vacuum_step_hafnia_less_silica_eV": -1.007, "slab_gap_eV": 4.406, "highest_filled_state_shares": {"O": 0.94, "Si": 0.0, "Hf": 0.05, "Sm": 0.0, "Zr": 0.0}, "lowest_empty_state_shares": {"O": 0.51, "Si": 0.05, "Hf": 0.18, "Sm": 0.07, "Zr": 0.2}, "threshold_shift_V": 0.032, "largest_force_left_eV_per_angstrom": 0.075, "dopants": {"Sm": {"effective_coordination_number": 5.49, "oxygen_bond_angstrom": 2.335, "share_of_its_oxygens_on_Si": 0.26, "share_of_its_oxygens_on_Hf": 0.81}, "Zr": {"effective_coordination_number": 4.33, "oxygen_bond_angstrom": 2.011, "share_of_its_oxygens_on_Si": 0.67, "share_of_its_oxygens_on_Hf": 0.33}}, "Si_O_Si_bridges": 42, "oxygens_on_one_Si": 13, "O_O_bonds": 0}, "structure_from_the_learned_potentials": {"cell_angstrom": [10.5, 10.5, 29.0], "elements": "O O O O O O Si O Si Si Si O O O O O Si Si Si O O O O O O Si Si Si O O O Si O O O O Si O O O O Si O O O O Si Si O O Si Si O O Si O O O O O Si Si Si Si O O O Si O O O Si O O Hf O O Hf O Hf O O O Hf O Hf O O O O Hf O Hf Hf Hf Hf O O O O O O Hf O O O Hf O Hf O O O O Hf O O Hf Hf O O O Hf O O Hf O Hf O O O Hf Hf O O O Hf Hf O O O O Hf O O Sm Sm O O O O O O Sm O Sm Sm Zr O O Zr O Sm O O O", "tags": "101110011011010001010010011000100001011110010000100011110011111001010101211122122221221112212111211211222111121122221212211221122111221221112221111111111111111111111", "positions_angstrom": [[6.25, 4.305, 9.222], [5.072, 6.774, 6.35], [5.153, 6.534, 9.975], [6.93, 6.801, 15.159], [0.58, 7.862, 11.694], [7.881, 7.636, 6.013], [1.552, 8.604, 6.355], [6.854, 8.423, 10.846], [4.774, 5.053, 9.352], [4.148, 9.952, 6.188], [7.661, 9.792, 11.159], [2.439, 5.876, 11.773], [2.979, 3.093, 6.257], [2.91, 8.35, 10.732], [3.766, 5.393, 8.08], [9.77, 1.144, 8.445], [4.413, 2.364, 6.489], [0.086, 5.099, 14.567], [8.202, 1.289, 8.849], [3.743, 4.173, 10.255], [1.189, 4.68, 7.839], [5.832, 3.13, 6.181], [0.173, 7.838, 16.909], [2.469, 7.542, 7.22], [9.342, 5.638, 5.292], [1.841, 7.145, 10.953], [3.048, 9.879, 11.347], [9.357, 4.074, 5.738], [6.7, 7.83, 8.205], [0.802, 9.751, 7.219], [1.257, 6.55, 9.59], [0.252, 5.694, 8.7], [4.373, 0.968, 5.641], [9.897, 6.681, 7.7], [2.63, 5.498, 5.757], [7.757, 6.197, 9.885], [3.447, 0.871, 8.642], [9.014, 1.682, 12.859], [0.471, 9.711, 9.682], [8.234, 2.692, 9.772], [7.967, 4.347, 11.556], [7.42, 2.819, 6.461], [1.883, 1.278, 8.459], [1.123, 3.53, 11.067], [0.444, 3.66, 5.651], [4.423, 2.023, 8.077], [1.805, 4.212, 6.382], [0.62, 0.262, 8.458], [6.772, 5.017, 19.939], [3.784, 10.035, 7.78], [9.432, 7.019, 6.16], [6.34, 7.835, 6.627], [1.518, 10.29, 11.886], [9.647, 4.751, 9.57], [6.592, 7.265, 9.72], [9.531, 6.344, 14.575], [8.34, 2.939, 5.052], [7.462, 1.465, 7.394], [7.032, 0.028, 12.454], [3.601, 0.422, 10.216], [2.553, 4.233, 11.363], [7.867, 4.527, 9.86], [7.924, 0.733, 13.663], [3.541, 6.37, 6.805], [8.438, 3.956, 7.137], [7.6, 0.115, 9.752], [2.795, 9.296, 5.483], [8.951, 4.257, 16.762], [5.598, 9.187, 6.063], [9.227, 9.617, 11.596], [0.24, 7.899, 5.616], [0.282, 9.404, 11.257], [7.851, 3.205, 21.929], [5.189, 6.611, 18.757], [1.775, 8.97, 17.014], [3.364, 7.612, 17.37], [7.851, 10.206, 21.93], [4.013, 1.452, 22.426], [10.313, 4.144, 15.876], [1.347, 6.7, 23.522], [7.895, 1.454, 23.887], [10.379, 6.702, 22.128], [10.378, 3.202, 22.13], [8.062, 3.434, 19.837], [2.642, 4.951, 23.898], [1.348, 3.2, 23.522], [3.734, 8.612, 20.353], [1.032, 2.818, 17.908], [8.771, 1.452, 20.154], [7.894, 4.953, 23.885], [6.602, 3.2, 23.516], [3.655, 3.079, 18.324], [9.265, 4.952, 22.414], [5.149, 4.48, 18.821], [3.52, 4.91, 14.157], [7.813, 10.016, 19.768], [0.201, 1.451, 23.942], [2.512, 9.509, 15.228], [5.615, 4.421, 13.941], [5.455, 1.45, 23.947], [8.344, 10.037, 14.754], [1.624, 5.677, 19.123], [1.348, 10.2, 23.522], [0.201, 4.952, 23.944], [2.601, 6.704, 21.94], [5.459, 4.901, 16.845], [7.088, 7.062, 19.715], [3.806, 5.001, 20.238], [5.787, 3.232, 15.526], [10.377, 10.201, 22.131], [0.908, 1.027, 19.849], [5.196, 1.581, 16.648], [5.126, 10.201, 22.134], [6.602, 6.7, 23.515], [2.642, 1.454, 23.899], [5.454, 8.45, 23.947], [4.825, 1.31, 18.676], [9.265, 1.451, 22.414], [5.458, 9.067, 15.79], [2.6, 3.206, 21.939], [7.852, 6.705, 21.929], [5.519, 7.064, 16.626], [6.254, 10.497, 18.621], [2.642, 8.453, 23.896], [4.014, 8.451, 22.425], [1.497, 8.5, 19.114], [3.184, 6.995, 19.353], [5.455, 4.951, 23.947], [7.894, 8.452, 23.884], [8.72, 10.406, 17.92], [2.391, 10.193, 19.924], [10.201, 1.319, 18.293], [0.2, 8.45, 23.944], [5.126, 3.201, 22.134], [3.174, 0.137, 18.047], [6.602, 10.2, 23.516], [9.265, 8.451, 22.414], [9.407, 4.863, 20.251], [8.945, 8.24, 20.017], [6.42, 8.657, 20.4], [5.126, 6.7, 22.133], [4.013, 4.95, 22.426], [2.6, 10.207, 21.94], [6.224, 2.75, 19.1], [1.983, 3.573, 19.742], [6.899, 0.102, 16.456], [0.818, 0.331, 16.959], [3.667, 3.394, 15.414], [7.194, 7.794, 17.681], [9.949, 4.295, 13.282], [6.903, 1.613, 14.638], [3.137, 3.64, 12.723], [10.329, 6.746, 18.91], [4.173, 6.858, 14.682], [2.491, 1.942, 16.649], [7.658, 5.268, 13.729], [4.08, 8.825, 14.375], [8.898, 5.675, 17.532], [3.754, 1.282, 20.36], [9.684, 3.201, 11.636], [7.742, 4.032, 15.667], [8.727, 7.85, 15.914], [4.032, 9.752, 12.61], [1.633, 5.425, 14.541], [8.841, 3.026, 17.886]]}, "structure_after_r2SCAN": {"cell_angstrom": [10.5, 10.5, 29.0], "elements": "O O O O O O Si O Si Si Si O O O O O Si Si Si O O O O O O Si Si Si O O O Si O O O O Si O O O O Si O O O O Si Si O O Si Si O O Si O O O O O Si Si Si Si O O O Si O O O Si O O Hf O O Hf O Hf O O O Hf O Hf O O O O Hf O Hf Hf Hf Hf O O O O O O Hf O O O Hf O Hf O O O O Hf O O Hf Hf O O O Hf O O Hf O Hf O O O Hf Hf O O O Hf Hf O O O O Hf O O Sm Sm O O O O O O Sm O Sm Sm Zr O O Zr O Sm O O O", "tags": "101110011011010001010010011000100001011110010000100011110011111001010101211122122221221112212111211211222111121122221212211221122111221221112221111111111111111111111", "positions_angstrom": [[6.308, 4.366, 9.087], [5.072, 6.774, 6.35], [5.214, 6.537, 9.988], [7.149, 7.287, 14.981], [0.697, 7.862, 11.691], [7.881, 7.636, 6.013], [1.552, 8.604, 6.355], [6.927, 8.431, 10.886], [4.836, 5.075, 9.311], [4.148, 9.952, 6.188], [7.74, 9.824, 11.171], [2.669, 5.942, 11.636], [2.979, 3.093, 6.257], [2.964, 8.412, 10.614], [3.766, 5.393, 8.08], [9.77, 1.144, 8.445], [4.413, 2.364, 6.489], [0.297, 5.486, 14.296], [8.202, 1.289, 8.849], [3.915, 4.129, 10.24], [1.189, 4.68, 7.839], [5.832, 3.13, 6.181], [0.542, 8.353, 16.694], [2.469, 7.542, 7.22], [9.342, 5.638, 5.292], [1.938, 7.181, 10.881], [3.11, 9.91, 11.291], [9.357, 4.074, 5.738], [6.7, 7.83, 8.205], [0.802, 9.751, 7.219], [1.251, 6.566, 9.577], [0.252, 5.694, 8.7], [4.373, 0.968, 5.641], [9.897, 6.681, 7.7], [2.63, 5.498, 5.757], [7.814, 6.216, 9.867], [3.447, 0.871, 8.642], [9.228, 1.864, 12.631], [0.492, 9.732, 9.699], [8.208, 2.72, 9.687], [7.999, 4.363, 11.467], [7.42, 2.819, 6.461], [1.883, 1.278, 8.459], [1.309, 3.604, 10.961], [0.444, 3.66, 5.651], [4.423, 2.023, 8.077], [1.805, 4.212, 6.382], [0.62, 0.262, 8.458], [7.088, 5.615, 19.8], [3.784, 10.035, 7.78], [9.432, 7.019, 6.16], [6.34, 7.835, 6.627], [1.599, 10.281, 11.891], [9.681, 4.736, 9.562], [6.645, 7.288, 9.727], [9.78, 6.751, 14.322], [8.34, 2.939, 5.052], [7.462, 1.465, 7.394], [7.16, 0.214, 12.388], [3.631, 0.488, 10.199], [2.728, 4.257, 11.339], [7.868, 4.516, 9.802], [8.085, 1.067, 13.494], [3.541, 6.37, 6.805], [8.438, 3.956, 7.137], [7.665, 0.076, 9.733], [2.795, 9.296, 5.483], [9.209, 4.731, 16.523], [5.598, 9.187, 6.063], [9.29, 9.564, 11.636], [0.24, 7.899, 5.616], [0.353, 9.404, 11.273], [8.152, 3.829, 21.801], [5.483, 7.187, 18.634], [2.069, 9.547, 16.899], [3.685, 8.206, 17.223], [8.152, 10.83, 21.802], [4.313, 2.075, 22.298], [10.539, 4.514, 15.594], [1.648, 7.324, 23.394], [8.196, 2.077, 23.758], [10.68, 7.326, 22.0], [10.679, 3.826, 22.002], [8.347, 4.025, 19.69], [2.943, 5.575, 23.77], [1.648, 3.824, 23.394], [4.017, 9.223, 20.222], [1.263, 3.374, 17.71], [9.073, 2.068, 20.034], [8.195, 5.576, 23.757], [6.903, 3.824, 23.388], [3.946, 3.69, 18.172], [9.566, 5.575, 22.286], [5.436, 5.061, 18.706], [3.732, 5.373, 13.914], [8.08, 10.636, 19.674], [0.502, 2.074, 23.814], [2.856, 10.202, 15.154], [5.806, 4.897, 13.708], [5.756, 2.074, 23.819], [8.61, 10.469, 14.604], [1.951, 6.308, 18.95], [1.649, 10.824, 23.394], [0.501, 5.576, 23.816], [2.902, 7.328, 21.812], [5.815, 5.425, 16.735], [7.35, 7.674, 19.631], [4.113, 5.624, 20.126], [6.04, 3.788, 15.346], [10.678, 10.824, 22.003], [1.197, 1.636, 19.721], [5.444, 2.164, 16.485], [5.426, 10.824, 22.006], [6.902, 7.323, 23.387], [2.943, 2.078, 23.771], [5.755, 9.073, 23.819], [5.076, 1.934, 18.528], [9.566, 2.075, 22.286], [5.756, 9.522, 15.659], [2.901, 3.829, 21.811], [8.153, 7.328, 21.801], [5.83, 7.558, 16.514], [6.506, 11.118, 18.559], [2.943, 9.077, 23.768], [4.315, 9.074, 22.297], [1.797, 9.116, 18.967], [3.494, 7.604, 19.212], [5.755, 5.574, 23.819], [8.195, 9.076, 23.756], [8.998, 10.958, 17.847], [2.682, 10.802, 19.799], [10.47, 1.885, 18.174], [0.501, 9.073, 23.816], [5.426, 3.824, 22.006], [3.454, 0.724, 17.921], [6.903, 10.823, 23.388], [9.566, 9.074, 22.286], [9.733, 5.424, 20.097], [9.212, 8.879, 19.937], [6.677, 9.267, 20.289], [5.427, 7.324, 22.005], [4.313, 5.574, 22.298], [2.901, 10.83, 21.812], [6.5, 3.338, 19.001], [2.216, 4.159, 19.61], [7.174, 0.615, 16.356], [1.035, 0.84, 16.858], [3.95, 4.077, 15.339], [7.516, 8.316, 17.566], [10.15, 4.669, 13.015], [7.115, 2.054, 14.398], [3.267, 3.782, 12.758], [10.575, 7.327, 18.742], [4.351, 7.286, 14.605], [2.738, 2.447, 16.386], [7.853, 5.798, 13.389], [4.311, 9.241, 14.33], [9.229, 6.173, 17.232], [4.039, 1.896, 20.227], [9.845, 3.41, 11.5], [7.985, 4.508, 15.439], [9.032, 8.348, 15.689], [4.2, 9.833, 12.45], [1.831, 5.855, 14.263], [9.07, 3.559, 17.701]]}, "notes_on_the_results": {"known_limit": "Where our DFT code holds a lanthanide's 4f shell in the core, it uses pslibrary's PAW files with an added f projector. That projector was set by agreement with VASP, so a repeat in VASP isn't wholly independent. "}, "run_times": ["melt and quench of 2 cells with the learned potential PET-MAD, 64 runs (165 atoms): 2,221 to 6,675 s each on 4 vCPUs (AMD EPYC, Intel Xeon).", "r²SCAN relaxation in our DFT code, 128 runs (165 atoms): 161 to 1,222 s each on 16 vCPUs (AMD EPYC, Intel Xeon).", "HSE06 single point in our DFT code, 4 runs (165 atoms): 526 to 1,057 s each on 16 vCPUs (AMD EPYC, Intel Xeon)."]}